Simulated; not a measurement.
{"formula": "Cu2ZnSnSe4", "space_group": "I-4", "property": "point defect", "of": {"defect": "Al on Sn's site"}, "method": {"name": "HSE06 supercell at one k-point, with the atoms relaxed from where r²SCAN left them after a search in PBEsol, and corrected for its size, with r²SCAN's changes of energy in a larger supercell of 96 atoms", "program": "VASP 6.6.1, with our DFT code for the band gap and the permittivities, and pydefect 0.10.1 for the correction", "known_error": "Only two deep acceptors' levels were checked, which were 0.06 and 0.13 eV deeper than measured; those tests had no larger supercell, no relaxation in the hybrid and no host whose gap r²SCAN closes."}, "notes": ["Only the nearest neighbours are listed, so longer bonds may be left out.", "A shallow level's depth isn't the hybrid's own, since the model takes its mass and permittivity from the study in r²SCAN.", "The values leave out spin–orbit coupling.", "The remaining notes are on the crystal's structure and ground state.", "r²SCAN puts Cu's and Ag's filled d levels too high, so such a compound's gap is typically 0.6 to 1.1 eV too narrow, and can close."], "caution": "Some of these results are doubtful; see the notes after them.", "structure": {"cell": {"a": 5.699, "c": 11.383}, "sites": [["Cu", "2a", 0, 0, 0], ["Cu", "2c", 0, 0.5, 0.25], ["Zn", "2b", 0, 0, 0.5], ["Sn", "2d", 0, 0.5, 0.75], ["Se", "8g", 0.2332, 0.2591, 0.1201]], "relaxed_in": "r²SCAN", "starting_structure": "a calculated one from the Materials Project"}, "values": {"host_band_gap_eV": 0.99, "stable_charges": [0, -1], "transition_levels": [{"charges": "0/-1", "above_valence_band_eV": 0.03, "below_conduction_band_eV": 0.96, "kind": "shallow acceptor"}]}, "ground_state": {"method": "r²SCAN", "program": "our DFT code", "energy_above_hull_meV_per_atom": 6, "magnetic_order": "none"}, "notes_on_the_results": {"notes": ["Charges from +1 to −1 were calculated, in a supercell of 48 atoms whose images lie 10.7 Å apart. There, at one mean-value k-point, away from Γ, VASP relaxed seven defect structures with PBEsol, and then, with r²SCAN, the best at each charge that the defect held. A relaxation stops, often at its first step in the second functional, once it is predicted to gain under 4 meV more in the first or 8 meV in the second, and that gain is counted. One that runs out of steps may have up to 50 meV left. The size correction (after Kumagai and Oba) uses a static permittivity of 13.8 to 13.9 by axis, from our DFT code's perturbation theory with r²SCAN. That functional gives this crystal a direct gap of only 0.07 eV, so the permittivity is a rough one, from a coarse k-mesh that avoids the points of high symmetry.", "VASP then relaxed the perfect cell and two of the defect's structures in HSE06, on the same lattice. The perfect cell's atoms moved by up to 0.03 Å, which gained 0.13 eV, and the defect's structures were given the same moves beforehand. The valence-band top is the perfect cell's highest level, moved by r²SCAN's step from its k-point to the true top. The gap of 0.99 eV is HSE06's by our DFT code on r²SCAN's structure, plus the 0.21 eV by which relaxing widened it at the cell's k-point.", "With r²SCAN, VASP also relaxed the states that are stable or nearly so in a larger supercell, of 96 atoms whose images lie 13.4 Å apart, and corrected them likewise. That changed their energies by 0.00 eV at −1. HSE06 wasn't run in that cell, and its energies at those charges are given the same changes.", "As the Fermi level rises through the gap, the defect's charge goes from 0 to −1. (0/−1) is shallow: no deeper state of its hole was found, and a hydrogen-like model with a calculated band mass of 0.38 free-electron masses binds it by roughly 0.027 eV. No positive state was found to be stable in the gap.", "Counting from the valence-band top, the study from r²SCAN's energies, in HSE06's gap of 0.78 eV on r²SCAN's structure, has (0/−1) shallow, about 0.027 eV from the valence-band top by a hydrogen-like model.", "At a charge of −1, it has 4 Se at 2.41 Å, where Sn had 4 Se at 2.56 Å.", "In HSE06 some of the charge is in a band at a charge of 0, so that state is left out.", "The defect's own relaxation in HSE06 gained 0.02 eV at −1.", "These further numbers aren't settled. A state at a charge of 0 isn't counted, since some of the charge is in a band. If it is counted, then by HSE06's own states, at 0 and −1, (0/−1) lies 0.14 eV above the valence-band top. The energy of so spread a hole depends on the cell. At its one k-point, the perfect crystal's highest filled level lies 0.14 eV below the valence-band top, and the hole gains up to 0.12 eV by exchange with itself."]}, "run_times": {"this_property": ["Our DFT code, r²SCAN single point (8 atoms, 4×4×4 k-mesh): 9 s on 4 vCPUs (AMD EPYC).", "Our DFT code, HSE06 single point with band energies, 2 runs (8 atoms, 75 k-points): 54 s (bands at 1 k-point) and 71 s (bands at 3 k-points) on 16 vCPUs (AMD EPYC).", "Our DFT code, HSE06 single point (8 atoms, 75 k-points): 39 s on 16 vCPUs (AMD EPYC).", "Our DFT code, r²SCAN single point with band energies (8 atoms, 5×5×5 k-mesh, bands at 4 k-points): 10 s on 4 vCPUs (AMD EPYC).", "Our DFT code, r²SCAN DFPT permittivity and Born charges with their ground state (8 atoms, 4×4×4 k-mesh): 3.3 min on 16 vCPUs (AMD EPYC).", "Our DFT code, r²SCAN DFPT Γ-point phonons with their ground state (8 atoms, 4×4×4 k-mesh): 13 min on 16 vCPUs (AMD EPYC).", "pydefect, finite-size charge corrections, 8 runs: 2 to 5 s each on 4 vCPUs, summing to 21 s.", "Its runs, timed or not, include those on the perfect crystal, and the semilocal search for the defect's structures."]}}